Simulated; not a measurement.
{"formula": "Y2Ga2GeSi", "space_group": "Amm2", "property": "optical response and colour of a metal", "method": {"name": "r²SCAN", "program": "dft", "known_error": "In our tests on 21 metals, its reflectance near 633 nm missed the measured one by 4 percentage points in the median, but by 19 to 28 in copper, TiN and AuAl₂, and in an earlier test by 38 in VN."}, "notes": ["The spectrum is that of independent particles, without local fields or spin–orbit coupling. The free electrons' damping isn't calculated, but taken as 0.1 eV. The transitions between bands are smeared by 0.1 eV, and their lifetimes, which would smooth peaks and dips, are left out.", "A reflectance is a flat surface's at normal incidence, and the colour is that of its mirror reflection in daylight. They and ε are means over polarisations. The film is free-standing and has that mean ε, and the sunlight is AM1.5G. The sphere is far smaller than the wavelength, and a value for a range is a mean over photon energy. The dip is the lowest clear local minimum from 390 to 750 nm, and its place is only rough.", "The lowest plasmon is taken as the first energy at which ε₁ rises through zero with an ε₂ under 2, or under 5 if that zero is sharp. The strongest peak of energy loss can lie far higher. Over 8 eV ε₁ often grazes zero, so the plasmon can be many eV wide, and another zero could have counted. Its energy hasn't been tested against measurement."], "values": {"unscreened_plasma_energy_of_free_electrons_eV": 4.37, "least_unscreened_plasma_energy_over_polarisations_eV": 3.37, "polarisation_of_plasmon_and_onset": "along b", "lowest_plasmon_eV": 14.83, "interband_onset_eV": null, "reflectance_percent": {"450 nm": 57, "550 nm": 56, "633 nm": 59, "650 nm": 59}, "permittivity_at_633_nm": {"ε1": 1.9, "ε2": 28}, "dip_in_reflectance": {"wavelength_nm": 560, "reflectance_percent": 55}, "interband_ε2": {"0.5 eV": 43, "0.75 eV": 45, "1 eV": 31, "1.25 eV": 25, "1.5 eV": 26, "2 eV": 26, "3 eV": 21, "5 eV": 8.1}, "colour_CIELAB": {"L*": 80, "a*": 2, "b*": -1, "C*": 2}, "sunlight_absorbed_by_an_opaque_piece_percent": 41, "daylight_through_a_10_nm_film_percent": 17, "width_of_hyperbolic_range_eV": 0.0, "absorption_of_a_small_sphere_in_water_um2_per_um3": {"400 to 700 nm": 11, "700 to 1350 nm": 4.1}, "mean_interband_ε2_from_800_to_2500_nm": 34}, "structure": {"cell": {"a": 5.777, "b": 4.045, "c": 10.294}, "sites": [["Y", "2a", 0, 0, 0], ["Y", "2b", 0.5, 0, 0.3682], ["Ga", "4c", 0.2557, 0, 0.6798], ["Ge", "2a", 0, 0, 0.2914], ["Si", "2b", 0.5, 0, 0.0759]], "relaxed_in": "r²SCAN", "starting_structure": "a calculated one from the Open Quantum Materials Database"}, "ground_state": {"method": "r²SCAN", "program": "dft", "energy_above_hull_meV_per_atom": 98, "magnetic_order": "none"}, "notes_on_the_results": {"notes": ["The free electrons' plasma energy is 4.37 eV (4.5 along a, 5.0 along b and 3.4 along c). The plasmon is given for light polarised along b, where the crystal conducts best. That polarisation's ε₁ first rises through zero at 2.42 eV, but with an ε₂ of 20 that is too damped to count as a plasmon. The lowest zero that is sharp, or has little loss, is the plasmon at 14.83 eV.", "For light polarised along b, the ε₂ of the transitions between bands is already over 1 at 0.3 eV, the lowest energy that is looked at, so no onset is given. A clear window, in which it stays under 1 just above the plasmon, is looked for only where the plasmon lies under 5 eV.", "At 633 nm, by axis, ε is 3.8 + 33i along a, −6.7 + 22i along b and 8.5 + 28i along c. Depending on the polarisation, it reflects 60% along a, 62% along b and 55% along c, a contrast of 6 points by the unrounded values.", "The absorption of a small sphere of it in water has no strong, clear peak between 0.5 and 5 eV, but rises to 62 μm² per μm³ by 5 eV. The sphere's plasmon needs ε₁ near −3.5 and a small ε₂.", "From 0.66 eV to 3.18 eV, ε₁ is negative for one polarisation and positive for another. But to count as hyperbolic it has to be larger in size than ε₂ in both, and no such range is 0.05 eV wide. Within that stretch it comes nearest at 1.00 eV, where ε is −2.9 + 38i along a, −24 + 44i along b and 11 + 17i along c."]}, "run_times": {"this_property": ["r²SCAN single point with independent-particle optics (6 atoms, 540 k-points, 270-point k-mesh for the optics, 80 bands, k·p interpolation between the k-points): 59 s on 4 vCPUs (AMD EPYC)."]}}